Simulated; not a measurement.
{"formula": "Ba2SiTe2S2", "space_group": "P2_1/m", "property": "electric field gradients and quadrupole couplings", "method": {"name": "r²SCAN+rVV10", "program": "dft", "known_error": "In our tests on 74 crystals, 83 quadrupole couplings of various elements lay typically 10% from the measured ones, and within 25% four times in five, though small ones can be far off."}, "notes": ["The gradients are for atoms at rest. Vzz is the tensor's principal value of largest size. A coupling is the size of eQVzz/h, for the isotope's tabulated quadrupole moment Q (Stone, IAEA, INDC(NDS)-0833, 2021). A site's number counts its element's sites in the structure's order.", "Spin–orbit coupling is left out, which can move the gradients at and beside Te. In our tests it moved some heavy elements' by next to nothing, and Bi's in Bi₂Se₃ by over half.", "The remaining notes are on the crystal's structure and ground state.", "The gap in r²SCAN+rVV10 is typically 20 to 30% too narrow, by our tests.", "With spin–orbit coupling a gap in r²SCAN+rVV10 is usually too narrow, so it needn't be nearer the real one than the gap without."], "structure": {"cell": {"a": 7.223, "b": 6.99, "c": 9.173, "beta": 108.55}, "sites": [["Ba", "2e", 0.2069, 0.25, 0.0474], ["Ba", "2e", 0.2251, 0.25, 0.5578], ["Si", "2e", 0.7971, 0.25, 0.2035], ["Te", "2e", 0.6079, 0.25, 0.3906], ["Te", "2e", 0.6268, 0.25, 0.9188], ["S", "4f", 0.0148, 0.5082, 0.7459]], "relaxed_in": "r²SCAN+rVV10", "starting_structure": "a calculated one from the Open Quantum Materials Database"}, "values": {"sites": {"Ba1": {"Vzz_1e21_V_per_m2": -4.46, "asymmetry": 0.79, "isotope": "137Ba", "quadrupole_coupling_size_MHz": 25.4, "highest_NQR_line_MHz": 14.0}, "Ba2": {"Vzz_1e21_V_per_m2": 6.27, "asymmetry": 0.04, "isotope": "137Ba", "quadrupole_coupling_size_MHz": 35.8, "highest_NQR_line_MHz": 17.9}, "Si": {"Vzz_1e21_V_per_m2": 1.2, "asymmetry": 0.7}, "Te1": {"Vzz_1e21_V_per_m2": 43.4, "asymmetry": 0.04}, "Te2": {"Vzz_1e21_V_per_m2": 44.3, "asymmetry": 0.19}, "S": {"Vzz_1e21_V_per_m2": 9.78, "asymmetry": 0.05, "Vzz_axis": "towards a neighbouring Si", "isotope": "33S", "quadrupole_coupling_size_MHz": 16.4, "highest_NQR_line_MHz": 8.21}}}, "ground_state": {"method": "r²SCAN+rVV10", "program": "dft", "energy_above_hull_meV_per_atom": 0, "magnetic_order": "none"}, "notes_on_the_results": {"notes": ["Among the atoms of S, Vzz lies along 2 different directions.", "By Löwdin's projections, S's p orbital along the axis of Vzz holds 1.36 electrons, and the two across it 1.67 each on average. These counts move charge from anions to cations, so they compare only between sites with like neighbours, and to about 0.03 electron. In our tests such counts followed large changes of a gradient, but not always those of about 10%."]}, "run_times": {"this_property": ["r²SCAN+rVV10 single point with electric field gradients (14 atoms, 100 k-points): 10 s on 16 vCPUs (AMD EPYC).", "r²SCAN+rVV10 single point (14 atoms, 100 k-points): 12 s on 16 vCPUs (AMD EPYC).", "Together these used 5.9 vCPU-minutes."]}}